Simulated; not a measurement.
{"formula": "Li2CO3", "space_group": "C2/c", "property": "relaxed structure and ground state", "method": {"name": "MS2", "program": "VASP 6.6.1", "in_general": "The crystal is relaxed with density functional theory in VASP, a plane-wave PAW code, using MS2, a meta-GGA functional, with spin. DFT starts from a learned potential's guess (PET-MAD or PET-OMat) where that lies near the starting structure, and from the starting structure too where the guess goes far. A few collinear magnetic orders are tried wherever a moment survives, and the relaxation keeps the starting symmetry unless such an order lowers it. All this is at 0 K, for perfectly ordered crystals, without zero-point energy, spin–orbit coupling, a Hubbard U or long-range dispersion forces. VASP gives the energies, forces and stresses, and our own optimiser moves the atoms and the cell, with the stress corrected for the finite cutoff. In our tests, runs on one structure settled in states up to 0.17 eV per atom apart, and volumes were up to 8% too small."}, "values": {"volume_Å3_per_atom": 9.63, "density_g_per_cm3": 2.12, "formation_energy_eV_per_atom": -1.927, "band_gap_eV": 5.74, "least_direct_gap_eV": 5.88, "magnetic_order": "none"}, "structure": {"cell": {"a": 8.291, "b": 4.96, "c": 6.153, "beta": 114.01}, "sites": [["Li", "8f", 0.1977, 0.0516, 0.3383], ["C", "4e", 0, 0.5654, 0.25], ["O", "4e", 0, 0.822, 0.25], ["O", "8f", 0.1473, 0.4345, 0.3139]], "relaxed_in": "MS2", "starting_structure": "a measured one from the Crystallography Open Database", "before_relaxation": {"space_group": "C2/c", "cell": {"a": 8.353, "b": 4.974, "c": 6.189, "beta": 114.68}, "sites": [["Li", "8f", 0.1955, 0.0557, 0.3312], ["C", "4e", 0, 0.5676, 0.25], ["O", "4e", 0, 0.8231, 0.25], ["O", "8f", 0.1468, 0.4366, 0.3136]]}}, "measured": ["Measured at an unlisted temperature: a = 8.353 Å, b = 4.974 Å, c = 6.189 Å and β = 114.68° (Idemoto et al., Journal of Physics and Chemistry of Solids, 1998; COD 9009642). The relaxed volume is 1.1% smaller. In the measured cell, the relaxed fractional coordinates put every atom within 0.05 Å of its measured place."], "notes_on_the_results": {"notes": ["Relaxed Li₂CO₃: space group C2/c, 12 atoms in the primitive cell, 9.63 Å³ per atom, 2.12 g/cm³", "Neighbours: Li has 4 O at 1.89 to 2.00 Å [LiO₄ tetrahedron, angles 94 to 116°]. C has 3 O (1 at 1.27 and 2 at 1.30 Å). O1 has 1 C at 1.27 Å and 2 Li at 1.89 Å. O2 has 1 C at 1.30 Å and 3 Li (1 at 1.94, 1 at 1.96 and 1 at 2.00 Å). The shortest Li–Li distance is 2.68 Å.", "Formation energy: −1.927 eV per atom, from bcc Li (space group Im-3m), graphite (space group P6_3/mmc) and O₂ molecules.", "Magnetism: no moments survive from a start with parallel spins.", "Band gap (MS2): 5.74 eV, indirect, from a point near k = (0, 0.68, 0) to a point near k = (0.2, 0, −0.07). The least direct gap is 5.88 eV, at a point near k = (0.32, 0, −0.15). Here k is in the reciprocal axes of the conventional cell."]}, "run_times": {"this_calculation": ["VASP, MS2 single point, 2 runs (12 atoms): 1.9 min (45 k-points, spin-polarised, light settings) and 2.8 min (180 k-points) on 4 vCPUs (AMD EPYC).", "The learned potential PET-OMat, finite-difference Hessian to precondition DFT's relaxation (12 atoms): 11 s on 4 vCPUs (Intel Xeon).", "VASP, MS2 relaxation (12 atoms, 45 k-points, 5 steps): 3.1 min on 16 vCPUs (AMD EPYC).", "VASP, MS2 single point with band energies (12 atoms, 72 k-points, bands at 204 k-points): 8.0 min on 4 vCPUs (AMD EPYC).", "Together these used 1.7 vCPU-hours."]}}